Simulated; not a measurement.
{"formula": "HfCo4Sn", "space_group": "F-43m", "property": "orbital make-up of the electronic states", "method": {"name": "r²SCAN, with Löwdin's projections of the states", "program": "our DFT code", "known_error": "In our tests on 61 crystals, our DFT code and VASP agreed within 0.05 eV on a centre and 1 point on a share nine times in ten, but another choice of orbitals often changes a share by 10 to 60% of itself, and typically moves a centre by 0.1 eV, or by 0.3 for an early metal's d and 0.7 for a metal's p."}, "notes": ["Our DFT code projects the states on free atoms' orbitals, made orthogonal by Löwdin's method, and our own script averages over energy, so counts and shares are approximate.", "A shell's centre is the mean energy of the middle 80% of its filled states, over all its element's atoms, and its marks are the means around their 10% and 90% points. Its count includes its share of the bonds, so a formally empty shell has one too.", "Energies are from the Fermi level, and states are counted down to −12 eV, or −17 for Hf 5d, Sn 5s and Sn 5p. A shell may have gaps between its marks, so its centre is a mean and needn't be a level. Weight in a distant band can pull a mark far out, and the centre too.", "Densities of states are of both spins, and are converged to about 5%, except beside narrow peaks and in dips. Those at the Fermi level are averaged over about 0.1 eV, so beside a steep edge they take in its tail.", "The rest of the states lies in shells that aren't named, such as most elements' outer s, or in no orbital, as between the atoms. Most metals' empty p shells aren't projected on, so their neighbours' counts and shares take in part of that weight.", "These states are calculated without spin–orbit coupling, which would split Hf 5d and Sn 5p.", "The remaining notes are on the crystal's structure and ground state.", "r²SCAN puts the magnetic metals Cr, Fe and Co too low in energy beside many of their compounds, so one that has been made can seem unstable, most of all where that element is among its competing phases.", "r²SCAN can give a metal moments that are too large, or that the real one lacks, and can choose the wrong order."], "structure": {"cell": {"a": 6.909}, "sites": [["Hf", "4a", 0, 0, 0], ["Co", "16e", 0.6265, 0.6265, 0.6265], ["Sn", "4c", 0.25, 0.25, 0.25]], "relaxed_in": "r²SCAN", "starting_structure": "a calculated one from the Alexandria database"}, "values": {"filled_shells": {"Hf 5d": {"electrons_per_atom": 3.3, "centre_eV": -3.09, "lower_mark_eV": -6.4, "upper_mark_eV": -0.9}, "Co 3d": {"electrons_per_atom": 7.8, "centre_eV": -2.67, "lower_mark_eV": -4.6, "upper_mark_eV": -0.8}, "Sn 5s": {"electrons_per_atom": 1.3, "centre_eV": -8.98, "lower_mark_eV": -10.3, "upper_mark_eV": -4.2}, "Sn 5p": {"electrons_per_atom": 3.2, "centre_eV": -4.3, "lower_mark_eV": -6.8, "upper_mark_eV": -1.0}}, "states_at_the_fermi_level_per_eV_per_atom": 1.05, "mean_states_per_eV_per_atom_in_ranges_from_the_fermi_level": {"−1.5 to 0 eV": 0.86, "−0.3 to 0 eV": 0.9, "0 to 0.3 eV": 0.64, "0 to 1.5 eV": 0.86}, "shares_at_the_fermi_level_percent": {"Co 3d": 92, "Hf 5d": 2, "Sn 5p": 1, "the rest": 4}, "states_at_the_fermi_level_per_eV_per_atom_of_its_element": {"Hf 5d": 0.16, "Co 3d": 1.45, "Sn 5s": 0.022, "Sn 5p": 0.065}}, "ground_state": {"method": "r²SCAN", "program": "our DFT code", "energy_above_hull_meV_per_atom": 105, "magnetic_order": "ferromagnetic"}, "notes_on_the_results": {"notes": ["Within 1.5 eV of the Fermi level the density of states, per eV and atom and averaged over about 0.1 eV, is highest (1.56) at +0.90 eV. It stays above half of that from +0.58 to +1.28 eV. Within 1.5 eV of the Fermi level it is lowest (0.34) at +0.25 eV."]}, "run_times": {"this_property": ["Our DFT code, r²SCAN single point with density of states (6 atoms, 9×9×9 k-mesh, 17×17×17 k-mesh for the density of states, spin-polarised): 2.0 min on 4 vCPUs (Intel Xeon)."]}}